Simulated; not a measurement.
{"formula": "Y5ScN6", "space_group": "C2/m", "property": "point defect", "of": {"defect": "Zr on Y's site", "site": ["Y", "4g", 0, 0.335, 0]}, "method": {"name": "HSE06 supercell at one k-point, with the atoms held where r²SCAN left them after a search in PBEsol, and corrected for its size", "program": "VASP 6.6.1, with our DFT code for the band gap and the permittivities, and pydefect 0.10.1 for the correction"}, "notes": ["Charges from +1 to −1 were calculated, in a supercell of 60 atoms whose images lie 9.7 Å apart. There, at one mean-value k-point, away from Γ, VASP relaxed twelve defect structures with PBEsol, and then, with r²SCAN, the best at each charge that the defect held. A relaxation stops, often at its first step in the second functional, once it is predicted to gain under 4 meV more in the first or 8 meV in the second, and that gain is counted. One that runs out of steps may have up to 50 meV left. The size correction (after Kumagai and Oba) uses a static permittivity of 94 to 135 by axis. Of three sites it is on the one that is lowest at a charge of +1, by 0.03 and 0.06 eV in PBEsol. Its other charges were started only there, and on another site its levels may differ.", "Only the nearest neighbours are listed, so longer bonds may be left out.", "A shallow level's depth isn't the hybrid's own, since the model takes its mass and permittivity from the study in r²SCAN."], "caution": "Some of these results are doubtful; see the notes after them.", "values": {"host_band_gap_eV": 1.07, "stable_charges": [1, 0], "transition_levels": [{"charges": "+1/0", "above_valence_band_eV": 1.07, "below_conduction_band_eV": 0.0, "kind": "shallow donor"}]}, "structure": {"cell": {"a": 5.923, "b": 10.26, "c": 5.92, "beta": 109.47}, "sites": [["Y", "2a", 0, 0, 0], ["Y", "4g", 0, 0.335, 0], ["Y", "4h", 0, 0.1669, 0.5], ["Sc", "2d", 0, 0.5, 0.5], ["N", "4i", 0.2568, 0, 0.7452], ["N", "8j", 0.2443, 0.3375, 0.7455]], "relaxed_in": "r²SCAN", "starting_structure": "a calculated one from the Alexandria database"}, "ground_state": {"method": "r²SCAN", "program": "our DFT code", "energy_above_hull_meV_per_atom": 35, "magnetic_order": "none"}, "notes_on_the_results": {"notes": ["VASP then ran HSE06 on two of the defect's structures and on the perfect cell, with the atoms held. Those are the states that were stable in r²SCAN or might become so, with any other spin that lay lowest in PBEsol but that neither of the two could hold, and the hybrid hasn't tested any other charge. The valence-band top is the perfect cell's highest level, moved by r²SCAN's step from its k-point to the true top, and the gap of 1.1 eV is HSE06's by our DFT code.", "As the Fermi level rises through the gap, the defect's charge goes from +1 to 0. (+1/0) is shallow: no deeper state of its electron was found, and a hydrogen-like model with a calculated band mass of 0.23 free-electron masses binds it by under 0.01 eV. No negative state was found to be stable in the gap.", "Counting from the valence-band top, the study from r²SCAN's energies, in the same gap, has (+1/0) shallow, under 0.01 eV from the conduction-band bottom by a hydrogen-like model.", "At a charge of +1, it has 6 N at 2.25 to 2.33 Å, where Y had 6 N at 2.40 to 2.49 Å.", "In HSE06 some of the charge is in a band at a charge of 0, so that state is left out.", "Where Zr has a partly filled d or f shell, its levels are less sure, since its structures and spins come from semilocal functionals, and a hybrid too can misplace such a shell. At a charge of −1 the extra electrons spread widely from each of the search's usual starting structures that settled in PBEsol, whose conduction band lies too low. So four distorted starting structures were relaxed again at a k-point where that band lies 0.83 eV higher. None gave a settled structure with those electrons localised in the gap. A DX centre isn't ruled out.", "These further numbers aren't settled. A state at a charge of 0 isn't counted, since some of the charge is in a band. If it is counted, then by HSE06's own states, at +1 and 0, (+1/0) lies 0.45 eV inside the conduction band. The energy of so spread an electron depends on the cell. At its one k-point, the perfect crystal's lowest empty level lies 0.65 eV above the conduction-band bottom, and the electron gains up to 0.15 eV by exchange with itself.", "The remaining notes are on the crystal's structure and ground state.", "At its size, the gap in r²SCAN is typically 20 to 40% too narrow, by our tests, and can be under half the real one."], "on_the_method": {"known_error": "Twenty donors' levels were 0.13 eV from measured ones on average, but the eight deeper than 0.1 eV were 0.3 off and the worst 1.2."}}, "run_times": {"this_property": ["Our DFT code, r²SCAN single point (12 atoms, 4×4×4 k-mesh): 7 s on 4 vCPUs (AMD EPYC).", "Our DFT code, HSE06 single point with band energies (12 atoms, 100 k-points, bands at 5 k-points): 63 s on 16 vCPUs (AMD EPYC).", "Our DFT code, r²SCAN single point with band energies (12 atoms, 5×5×5 k-mesh, bands at 4 k-points): 13 s on 4 vCPUs (AMD EPYC).", "Our DFT code, r²SCAN DFPT Γ-point phonons, permittivity and Born charges with their ground state (12 atoms, 135 k-points, 525-point k-mesh for the density and further k-points of its own for the field's response): 1.7 min on 16 vCPUs (AMD EPYC).", "pydefect, finite-size charge corrections, 12 runs: 2 s each on 4 vCPUs (Intel Xeon), summing to 24 s.", "Its runs, timed or not, include those on the perfect crystal, and the semilocal search for the defect's structures."]}}